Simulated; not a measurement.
{"formula": "Na3CuSe2", "space_group": "R-3c", "property": "effective masses", "method": {"name": "r²SCAN+rVV10 without spin–orbit coupling or phonons, as the bare bands' conductivity masses, averaged over each edge's carriers at 300 K", "program": "The DFT code and BoltzTraP2 26.3.1", "known_error": "In our tests against HSE06 with spin–orbit coupling, r²SCAN's mean masses were 8% off for the electrons of 12 semiconductors and 13% off for the holes of nine, which were mostly too light."}, "notes": ["A carrier's mass is the harmonic mean over directions.", "The distance to the next band is the least at one k-point, among the states within 0.1 eV of the edge.", "Coordinates of k are in the reciprocal axes of the conventional cell.", "The remaining notes are on the crystal's structure and ground state.", "r²SCAN+rVV10 puts Cu's and Ag's filled d levels too high, so such a compound's gap is typically 0.6 to 1.1 eV too narrow, and can close."], "values": {"electron_mass_mₑ": 0.34, "electron_masses_by_direction_mₑ": {"in the ab plane": 0.47, "along c": 0.21}, "electron_density_of_states_mass_mₑ": 0.36, "effective_density_of_conduction_states_at_300_K_per_cm3": 5.3e+18, "conduction_bottom_at": "Γ", "distance_to_the_next_conduction_band_eV": 0.8, "hole_mass_mₑ": 1.7, "hole_masses_by_direction_mₑ": {"in the ab plane": 2.3, "along c": 1.1}, "hole_density_of_states_mass_mₑ": 4.1, "effective_density_of_valence_states_at_300_K_per_cm3": 2.1e+20, "valence_top_at": "zone-boundary point k = (0, 0.5, 1)", "distance_to_the_next_valence_band_eV": 0.01}, "structure": {"cell": {"a": 7.78, "c": 16.779}, "sites": [["Na", "18e", 0.2836, 0, 0.25], ["Cu", "6b", 0, 0, 0], ["Se", "12c", 0, 0, 0.1331]], "relaxed_in": "r²SCAN+rVV10", "starting_structure": "a calculated one from the Alexandria database"}, "ground_state": {"method": "r²SCAN+rVV10", "program": "dft", "energy_above_hull_meV_per_atom": 42, "magnetic_order": "none"}, "run_times": {"this_property": ["r²SCAN+rVV10 single point with band energies, 2 runs (12 atoms, 50 k-points): 6 s (bands at 12 k-points) and 8 s (bands at 31 k-points) on 4 vCPUs (AMD EPYC).", "r²SCAN+rVV10 single point with band energies, 4 runs (12 atoms, 50 k-points): from 10 s (bands at 112 k-points) to 38 s (bands at 320 k-points) on 16 vCPUs (Intel Xeon), summing to 92 s.", "BoltzTraP2, band interpolation and Boltzmann transport (12 atoms, 5 bands, 315 irreducible k-points): 25 s on 4 vCPUs (Intel Xeon).", "Together these used 27 vCPU-minutes."]}}